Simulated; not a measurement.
{"formula": "La(SO4)Br", "space_group": "C2/m", "property": "relaxed structure and formation energy", "method": {"name": "r²SCAN", "program": "dft", "known_error": "On oxides and halides in our tests, it missed measured formation enthalpies by 0.07 eV per atom and volumes by 1% on average. Its competing phases and elements may have used any of our builds. Put on one zero, their energies agreed within 0.13 meV per atom in nine of ten, but about one magnetic run in fifty ended in another state."}, "notes": ["A learned potential took the relaxation's first steps, and DFT finished it. No distortion of lower symmetry was looked for, except any that an order of spins or orbitals brings, so the crystal may be unstable against one.", "The hull is built from a list of measured and predicted phases of these elements, in the same method. Most of those were relaxed by a learned potential and then loosely by DFT, which in a few left the potential's cell as it was.", "A label such as O1 counts that element's sites, in the structure's order.", "Our list of phases has no other structure of this formula, so none was compared.", "The gap in r²SCAN is typically 20 to 30% too narrow, by our tests."], "values": {"formation_energy_eV_per_atom": -2.309, "energy_above_hull_meV_per_atom": 25, "cohesive_energy_eV_per_atom": 5.11, "band_gap_eV": 3.27, "gap_is_direct": true, "least_direct_gap_eV": 3.27, "density_g_per_cm3": 4.32, "volume_Å3_per_atom": 17.29, "magnetic_order": "none", "dimensions_of_bonding": 3, "is_polar": false, "nearest_neighbours_Å": {"S–O": 1.45, "La–O": 2.46, "La–Br": 2.96}, "neighbours": {"La": "6 O at 2.46 to 2.67 Å and 2 Br at 2.96 and 3.04 Å", "S": "4 O (1 at 1.45, 1 at 1.46 and 2 at 1.50 Å)", "Br": "2 La at 2.96 and 3.04 Å (109° apart)", "O1": "1 S at 1.46 Å and 1 La at 2.46 Å", "O2": "1 S at 1.45 Å and 1 La at 2.50 Å", "O3": "1 S at 1.50 Å and 2 La at 2.49 and 2.67 Å"}, "shortest_distances_of_other_pairs_Å": {"La–S": 3.33}, "lowest_mixture_of_other_formulas": [{"formula": "La2(SO4)3", "space_group": "C2/c", "share_of_atoms": 0.809, "formation_energy_eV_per_atom": -2.341, "structure_is_by_analogy": true}, {"formula": "LaBr3", "space_group": "P6_3/m", "share_of_atoms": 0.191, "formation_energy_eV_per_atom": -2.303, "structure_is_from": "the Materials Project"}], "energy_above_that_mixture_meV_per_atom": 25}, "structure": {"cell": {"a": 10.284, "b": 7.167, "c": 6.745, "beta": 103.1}, "sites": [["La", "4i", 0.2388, 0, 0.1549], ["S", "4i", 0.3673, 0, 0.7446], ["Br", "4i", 0.0298, 0, 0.7561], ["O", "4i", 0.2973, 0, 0.5301], ["O", "4i", 0.4888, 0, 0.2339], ["O", "8j", 0.1755, 0.3357, 0.1473]], "relaxed_in": "r²SCAN", "before_relaxation": {"source": "a calculated one from the Alexandria database", "space_group": "C2/m", "cell": {"a": 10.33, "b": 7.231, "c": 6.777, "beta": 103.22}, "sites": [["La", "4i", 0.2375, 0, 0.1526], ["S", "4i", 0.3662, 0, 0.7423], ["Br", "4i", 0.0274, 0, 0.7565], ["O", "4i", 0.2971, 0, 0.5268], ["O", "4i", 0.4895, 0, 0.2336], ["O", "8j", 0.1779, 0.336, 0.1501]]}}, "notes_on_the_results": {"notes": ["Through its 2 Br and 6 O, La shares edges with 3 La and 1 S, and corners with 4 S. Through its 4 O, S shares an edge with 1 La, and corners with 4 La.", "The formation energy is relative to double hcp La, orthorhombic S₈, solid Br₂ and O₂ molecules.", "No moments survive from a start with parallel spins.", "The band gap is direct, at the zone-boundary point k = (1, 0, 0). The valence bands are as high at Γ, to within 0.01 eV. Here k is in the reciprocal axes of the conventional cell."]}, "run_times": {"relaxation_and_ground_state": ["The learned potential PET-MAD, first guess at the structure, which DFT may not use (14 atoms): 13 s on 4 vCPUs (AMD EPYC).", "r²SCAN single point (14 atoms, 48 k-points, spin-polarised): 20 s on 4 vCPUs (Intel Xeon).", "r²SCAN single point (14 atoms, 180 k-points): 6 s on 16 vCPUs (Intel Xeon).", "r²SCAN relaxation (14 atoms, 48 k-points, 6 steps): 13 s on 16 vCPUs (Intel Xeon).", "r²SCAN single point with band energies, 2 runs (14 atoms, 48 k-points): 14 s (bands at 56 k-points) and 18 s (bands at 106 k-points) on 16 vCPUs (Intel Xeon).", "r²SCAN single point with band energies (14 atoms, 48 k-points, bands at 8 k-points): 15 s on 4 vCPUs (Intel Xeon).", "Together these used 17 vCPU-minutes."]}}